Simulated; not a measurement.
{"formula": "Gd2Hf2O5S2", "space_group": "I4/mmm", "property": "altermagnetism and spin splitting", "method": {"name": "r²SCAN", "program": "dft", "known_error": "Its classing of a given order agreed with a second analysis for all 137 antiferromagnets in our tests, so it is as sure as the calculated order and structure."}, "notes": ["These values belong to the calculated collinear order, which may well not be the real one, and another order would have others.", "In the calculated order, spins are opposed in half of the Gd–Gd pairs at 3.94 Å and in half at 4.64 Å. The real crystal's pattern can be another.", "The values leave out spin–orbit coupling.", "The remaining notes are on the crystal's structure and ground state.", "The gap in r²SCAN is typically 20 to 30% too narrow, by our tests.", "r²SCAN can choose the wrong magnetic order, or give one to a crystal that really has none."], "structure": {"cell": {"a": 3.935, "c": 23.741}, "sites": [["Gd", "4e", 0, 0, 0.3282], ["Hf", "4e", 0, 0, 0.0817], ["O", "2a", 0, 0, 0], ["O", "8g", 0, 0.5, 0.106], ["S", "4e", 0, 0, 0.2066]], "relaxed_in": "r²SCAN", "starting_structure": "a calculated one, made by putting other elements into a structure from the Materials Project or the Crystallography Open Database and relaxing it with the learned potential PET-OMat"}, "values": {"is_altermagnet": false, "largest_spin_moment_within_a_sphere_μB": 6.93}, "ground_state": {"method": "r²SCAN", "program": "dft", "energy_above_hull_meV_per_atom": 8, "magnetic_order": "antiferromagnetic"}, "notes_on_the_results": {"notes": ["It isn't an altermagnet, since a translation takes one spin's atoms to the other's, which makes the two spins' bands the same at every k-point. None of the orders that were searched is one."]}}